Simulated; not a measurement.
{"formula": "Ca2GeN2", "space_group": "P4_2/mbc", "property": "Bader charges", "method": {"name": "r²SCAN, with Bader's analysis of the density", "program": "our DFT code", "known_error": "In our tests on over 100 crystals, our DFT code's and VASP's mean charges of an element differed by 0.01 e in the median, and by about 0.3 e at most, in perchlorates, where our DFT code's match a calculation with all the electrons."}, "notes": ["A Bader charge is not an oxidation state: in a salt it's usually smaller, and in an alloy it also counts how the atoms share the space.", "Our own script averages the atoms' charges, and gives any maximum of the density on a bond between two like atoms of a non-metal or metalloid to those atoms.", "Electrons between the atoms, as in an electride, count as an atom's unless the density has a maximum there."], "caution": "The crystal's structure or ground state is in some doubt; see the notes after the results.", "values": {"mean_charges_e": {"Ca": 1.46, "Ge": 0.66, "N": -1.79}, "mean_basin_volumes_Å3": {"Ca": 12.5, "Ge": 18.3, "N": 17.4}}, "structure": {"cell": {"a": 11.157, "c": 5.016}, "sites": [["Ca", "8h", 0.021, 0.35, 0], ["Ca", "8h", 0.1327, 0.9248, 0], ["Ge", "8h", 0.2454, 0.6558, 0], ["N", "8h", 0.0898, 0.1358, 0], ["N", "8h", 0.1634, 0.5092, 0]], "relaxed_in": "r²SCAN", "starting_structure": "a measured one from the Crystallography Open Database"}, "ground_state": {"method": "r²SCAN", "program": "our DFT code", "energy_above_hull_meV_per_atom": 0, "magnetic_order": "none"}, "notes_on_the_results": {"notes": ["The remaining notes are on the crystal's structure and ground state.", "Learned potentials relaxed some other structures of this formula and put them higher, and DFT didn't calculate them, so one may still be lower.", "The ground state's bands, in r²SCAN, touch or overlap only slightly, and that functional can close a real gap."]}, "run_times": {"this_property": ["Our DFT code, r²SCAN single point with Bader charges (40 atoms, 160 k-points): 38 s on 16 vCPUs (AMD EPYC)."]}}